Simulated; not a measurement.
{"material": "amorphous SiO₂/largely crystalline HfO₂ with an oxide layer of 75% Ba and 25% Dy", "family": "dipole layers between amorphous silica and largely crystalline hafnia", "design": {"dopant": "Ba", "codopant": "Dy", "share": 25}, "added_cations_1e14_per_cm2": {"Ba": 5.44, "Dy": 1.81}, "method": "Learned potentials made this structure. NEP89 quenched the two films, and PET-MAD relaxed them, and then, with every mass set to 25 u, melted the middle of the stack at 5000 K, held it at 3200 K for 4.5 ps, cooled it to 1400 K in 9 ps and then to 100 K, and relaxed it. r²SCAN in our DFT code at 500 eV (PAW, Γ point, dipole correction) then relaxed it for up to 12 steps, towards 0.12 eV/Å. Atoms tagged 0 stayed where the potentials put them, and those tagged 2 moved as one body. The undoped stacks' and crystalline oxides' values were calculated beforehand in our DFT code, with the same PAW files. A threshold shift is the vacuum step of a blank, which is the same stack with a layer of HfO₂, less this stack's. The learned potential is poor for open 4f shells, so it melted Y in place of Dy, and only the DFT relaxation tells the two apart. There Dy is trivalent, with its 4f electrons held in the core, so their levels are left out of the gap.", "check_against_measurements": "This method missed its check: for six elements, differences between mean shifts were 0.32 V off, where 0.25 was allowed and predicting no change gives 0.44. That supports a large change's direction, and not its size. The other quantities are unchecked. No measured shift was compared for Ba. Measured with Dy alone, in other stacks: about −0.25 V from a 1 nm cap, of which an unknown share reached the interface (Van Elshocht et al., Journal of Vacuum Science and Technology B 27, 209, 2009).", "limits": "There is no silicon channel, gate metal or fixed charge, and the layer was put at the interface by hand. The potentials have no explicit long-range electrostatics. PET-MAD's energies favour large dipoles more than r²SCAN's do, so it probably exaggerates differences between layers. The slab's free faces can set its gap. The melt's height is fixed by an assumed volume for each oxide, which the added thickness mostly repeats.", "note": "This is one small glass. Its step scatters from glass to glass by 0.6 to 1.2 V, depending on the layer, so only the mean of many is a prediction. A state's shares are as our DFT code divides it among the atoms, and another division would give other shares.", "caution": "Some of these results are doubtful; see the notes after them.", "zero_of_the_shifts": "The blank only adds HfO₂ to HfO₂, which should shift nothing, yet its vacuum step lies 0.26 ± 0.05 V from that of the stack with no layer, for an unknown cause. So the zero of these shifts is unsure by about that much, and those from the blank were mostly more negative than the measured ones.", "threshold_shift_of_all_cells_V": {"mean": -1.202, "standard_error": 0.08, "cells": 128, "mean_from_the_stack_with_no_layer": -0.937}, "r2SCAN": {"vacuum_step_hafnia_less_silica_eV": -0.175, "slab_gap_eV": 3.762, "highest_filled_state_shares": {"O": 0.93, "Si": 0.0, "Hf": 0.06, "Ba": 0.01, "Dy": 0.0}, "lowest_empty_state_shares": {"O": 0.65, "Si": 0.11, "Hf": 0.02, "Ba": 0.21, "Dy": 0.02}, "threshold_shift_V": -1.442, "largest_force_left_eV_per_angstrom": 0.094, "dopants": {"Ba": {"effective_coordination_number": 4.73, "oxygen_bond_angstrom": 2.655, "share_of_its_oxygens_on_Si": 0.3, "share_of_its_oxygens_on_Hf": 0.65}, "Dy": {"effective_coordination_number": 4.63, "oxygen_bond_angstrom": 2.209, "share_of_its_oxygens_on_Si": 0.22, "share_of_its_oxygens_on_Hf": 0.67}}, "Si_O_Si_bridges": 45, "oxygens_on_one_Si": 6, "O_O_bonds": 0}, "structure_from_the_learned_potentials": {"cell_angstrom": [10.5, 10.5, 30.0], "elements": "O O O O Si O Si O O O O O Si O O Si Si Si O Si Si O O O Si O Si O O Si O O O Si O O O O O Si Si O O Si O O O O O Si Si O O O O O O Si Si O Si O O O Si Si O O Si O O Si O O Hf Hf O O O O O O O O O Hf Hf O Hf O Hf Hf Hf Hf O O Hf O Hf O O O O O O O O Hf Hf O Hf Hf Hf O O O Hf O O O O O O Hf O Hf O O O O O O Hf Hf O O O Hf O O O O Hf Hf Ba O O Ba Dy Ba Ba O Dy O O O Ba Ba O O O", "tags": "10110000110111101011100100001110110111110001000101110100000011100101001011211212112221121211122221221211121222221122222121121111121221211112221211111111111111111", "positions_angstrom": [[5.951, 7.311, 10.08], [8.443, 6.073, 8.002], [10.289, 8.443, 12.441], [7.586, 8.313, 12.011], [9.724, 2.888, 8.483], [2.887, 0.908, 8.188], [4.263, 3.494, 7.156], [10.034, 6.24, 5.992], [0.951, 9.087, 10.224], [9.048, 10.444, 11.497], [4.219, 4.968, 6.489], [8.504, 6.395, 10.595], [3.325, 1.837, 9.491], [5.611, 5.056, 8.93], [4.077, 4.867, 13.334], [7.697, 0.242, 6.013], [2.022, 1.69, 12.223], [8.454, 5.959, 6.369], [4.434, 0.977, 10.342], [4.872, 5.217, 12.034], [8.839, 9.208, 12.548], [3.634, 6.554, 8.351], [2.22, 6.694, 6.186], [9.085, 2.48, 12.326], [1.938, 1.7, 7.101], [7.77, 4.581, 5.779], [6.352, 8.117, 6.273], [4.83, 7.526, 6.128], [1.071, 2.809, 13.041], [6.034, 0.993, 10.175], [6.265, 2.269, 9.219], [3.028, 2.708, 6.4], [8.901, 8.832, 9.21], [8.708, 5.31, 9.4], [8.655, 2.882, 7.296], [9.218, 1.877, 9.716], [6.302, 6.028, 12.262], [8.553, 9.624, 14.035], [3.354, 1.514, 13.049], [8.642, 1.456, 11.178], [7.491, 9.409, 8.656], [9.236, 10.458, 5.57], [0.541, 7.594, 8.087], [1.152, 9.202, 11.86], [6.641, 9.567, 5.541], [3.904, 3.24, 8.748], [10.012, 4.357, 9.118], [6.549, 10.03, 9.803], [6.643, 8.289, 7.856], [4.755, 6.322, 9.51], [6.159, 3.786, 9.782], [1.152, 0.31, 12.213], [7.672, 0.173, 7.647], [9.61, 4.284, 14.168], [0.144, 10.117, 7.854], [0.609, 8.67, 5.686], [5.844, 3.1, 6.985], [0.024, 8.908, 8.935], [0.727, 7.261, 6.486], [7.322, 1.73, 5.461], [10.022, 2.838, 13.587], [2.229, 2.188, 10.647], [3.954, 5.955, 10.884], [1.306, 0.767, 5.929], [0.179, 10.134, 6.224], [7.104, 7.013, 11.223], [0.671, 2.4, 7.902], [3.758, 1.629, 16.261], [3.73, 6.478, 6.753], [7.495, 7.1, 5.727], [7.708, 4.152, 9.928], [7.357, 3.101, 6.367], [0.196, 6.933, 18.481], [10.268, 1.956, 20.932], [7.498, 7.177, 24.111], [1.33, 3.406, 20.426], [8.191, 6.899, 19.389], [8.646, 1.927, 24.539], [6.402, 0.764, 15.415], [8.972, 3.679, 22.726], [0.917, 9.191, 18.796], [5.495, 7.082, 18.645], [3.395, 5.424, 24.536], [0.998, 3.674, 22.533], [0.959, 8.927, 24.491], [0.879, 0.097, 20.361], [9.296, 8.75, 18.854], [8.647, 8.925, 24.539], [6.236, 3.501, 20.416], [6.246, 3.679, 22.526], [1.901, 6.834, 17.084], [9.038, 2.185, 19.216], [1.31, 7.563, 20.375], [7.498, 3.677, 24.112], [3.401, 8.931, 24.535], [6.205, 8.929, 24.48], [4.837, 8.929, 23.006], [8.29, 2.16, 17.285], [10.089, 8.928, 23.017], [3.4, 1.928, 24.535], [8.452, 8.855, 17.078], [3.717, 3.677, 22.718], [6.735, 3.864, 15.588], [2.781, 7.042, 19.105], [2.301, 9.179, 20.85], [3.722, 7.178, 22.726], [5.445, 5.468, 20.797], [4.837, 1.929, 23.005], [7.501, 0.176, 24.112], [0.956, 1.929, 24.494], [10.089, 1.928, 23.018], [2.251, 3.676, 24.116], [6.226, 0.204, 20.374], [7.558, 9.206, 20.001], [8.97, 7.18, 22.721], [6.201, 5.428, 24.483], [2.251, 7.177, 24.116], [6.248, 7.176, 22.524], [1.0, 7.18, 22.532], [5.376, 3.809, 18.622], [3.721, 0.18, 22.719], [2.862, 4.493, 20.074], [9.703, 1.942, 14.932], [2.255, 0.177, 24.117], [3.317, 5.342, 17.178], [6.448, 7.447, 20.356], [0.1, 5.418, 20.792], [8.871, 5.195, 17.084], [2.035, 1.614, 19.75], [0.953, 5.432, 24.484], [8.072, 4.066, 19.704], [8.643, 5.43, 24.535], [4.834, 5.427, 23.008], [4.163, 5.485, 18.97], [6.205, 1.93, 24.479], [1.184, 5.793, 15.631], [10.148, 8.791, 20.909], [9.469, 5.386, 19.057], [5.136, 8.951, 20.847], [8.974, 0.177, 22.726], [0.999, 0.176, 22.536], [6.248, 0.177, 22.526], [8.592, 3.67, 15.916], [10.085, 5.431, 23.011], [1.974, 3.277, 16.369], [7.505, 1.774, 20.393], [9.623, 0.313, 18.999], [1.535, 6.025, 13.233], [8.367, 0.182, 15.846], [5.611, 2.539, 13.618], [3.712, 9.975, 14.583], [2.787, 8.358, 16.303], [5.667, 2.076, 17.057], [6.983, 1.432, 11.437], [2.377, 8.475, 12.548], [0.114, 3.566, 18.747], [6.915, 6.782, 16.553], [3.531, 9.636, 18.479], [5.695, 0.491, 18.518], [5.034, 1.927, 20.925], [5.405, 3.829, 11.236]]}, "structure_after_r2SCAN": {"cell_angstrom": [10.5, 10.5, 30.0], "elements": "O O O O Si O Si O O O O O Si O O Si Si Si O Si Si O O O Si O Si O O Si O O O Si O O O O O Si Si O O Si O O O O O Si Si O O O O O O Si Si O Si O O O Si Si O O Si O O Si O O Hf Hf O O O O O O O O O Hf Hf O Hf O Hf Hf Hf Hf O O Hf O Hf O O O O O O O O Hf Hf O Hf Hf Hf O O O Hf O O O O O O Hf O Hf O O O O O O Hf Hf O O O Hf O O O O Hf Hf Ba O O Ba Dy Ba Ba O Dy O O O Ba Ba O O O", "tags": "10110000110111101011100100001110110111110001000101110100000011100101001011211212112221121211122221221211121222221122222121121111121221211112221211111111111111111", "positions_angstrom": [[5.964, 7.316, 10.082], [8.443, 6.073, 8.002], [10.349, 8.443, 12.405], [7.622, 8.288, 12.039], [9.724, 2.888, 8.483], [2.887, 0.908, 8.188], [4.263, 3.494, 7.156], [10.034, 6.24, 5.992], [0.972, 9.105, 10.201], [9.055, 10.443, 11.526], [4.219, 4.968, 6.489], [8.522, 6.398, 10.588], [3.363, 1.821, 9.476], [5.612, 5.056, 8.932], [4.093, 4.857, 13.329], [7.697, 0.242, 6.013], [2.14, 1.66, 12.19], [8.454, 5.959, 6.369], [4.479, 0.954, 10.296], [4.882, 5.192, 12.024], [8.894, 9.189, 12.566], [3.634, 6.554, 8.351], [2.22, 6.694, 6.186], [9.206, 2.496, 12.307], [1.938, 1.7, 7.101], [7.77, 4.581, 5.779], [6.352, 8.117, 6.273], [4.83, 7.526, 6.128], [1.248, 2.84, 12.952], [6.081, 1.012, 10.187], [6.287, 2.276, 9.208], [3.028, 2.708, 6.4], [8.902, 8.824, 9.2], [8.709, 5.309, 9.4], [8.655, 2.882, 7.296], [9.232, 1.872, 9.71], [6.316, 6.003, 12.235], [8.648, 9.535, 14.078], [3.496, 1.454, 12.966], [8.695, 1.465, 11.195], [7.491, 9.409, 8.656], [9.236, 10.458, 5.57], [0.541, 7.594, 8.087], [1.21, 9.219, 11.837], [6.641, 9.567, 5.541], [3.904, 3.24, 8.748], [10.012, 4.357, 9.118], [6.592, 10.041, 9.825], [6.643, 8.289, 7.856], [4.762, 6.326, 9.515], [6.161, 3.785, 9.788], [1.2, 0.323, 12.192], [7.672, 0.173, 7.647], [9.856, 4.351, 14.073], [0.144, 10.117, 7.854], [0.609, 8.67, 5.686], [5.844, 3.1, 6.985], [0.024, 8.908, 8.935], [0.727, 7.261, 6.486], [7.322, 1.73, 5.461], [10.217, 2.883, 13.512], [2.275, 2.165, 10.614], [3.966, 5.945, 10.882], [1.306, 0.767, 5.929], [0.179, 10.134, 6.224], [7.121, 7.007, 11.223], [0.671, 2.4, 7.902], [4.224, 1.832, 16.029], [3.73, 6.478, 6.753], [7.495, 7.1, 5.727], [7.709, 4.158, 9.928], [7.357, 3.101, 6.367], [0.709, 7.036, 18.416], [10.833, 2.047, 20.866], [8.086, 7.266, 24.054], [1.884, 3.505, 20.371], [8.721, 6.99, 19.301], [9.234, 2.017, 24.482], [6.796, 0.872, 15.406], [9.56, 3.768, 22.669], [1.497, 9.285, 18.732], [6.006, 7.183, 18.593], [3.983, 5.513, 24.48], [1.586, 3.764, 22.476], [1.547, 9.016, 24.435], [1.47, 0.196, 20.297], [9.865, 8.856, 18.812], [9.235, 9.015, 24.482], [6.809, 3.593, 20.375], [6.834, 3.769, 22.47], [2.406, 6.878, 17.043], [9.598, 2.272, 19.156], [1.853, 7.638, 20.331], [8.086, 3.767, 24.056], [3.989, 9.02, 24.479], [6.793, 9.018, 24.424], [5.425, 9.019, 22.949], [8.721, 2.238, 17.262], [10.677, 9.017, 22.96], [3.988, 2.017, 24.478], [9.006, 8.96, 17.037], [4.305, 3.767, 22.661], [7.076, 3.94, 15.602], [3.294, 7.089, 19.04], [2.865, 9.249, 20.793], [4.31, 7.267, 22.669], [6.004, 5.566, 20.734], [5.425, 2.019, 22.949], [8.089, 0.265, 24.056], [1.544, 2.018, 24.437], [10.677, 2.018, 22.961], [2.839, 3.765, 24.059], [6.783, 0.295, 20.321], [8.114, 9.299, 19.933], [9.558, 7.27, 22.664], [6.789, 5.518, 24.426], [2.839, 7.267, 24.06], [6.836, 7.265, 22.468], [1.588, 7.27, 22.475], [5.924, 3.895, 18.585], [4.309, 0.27, 22.662], [3.426, 4.588, 20.064], [9.978, 1.986, 14.855], [2.843, 0.266, 24.061], [3.778, 5.359, 17.144], [6.998, 7.53, 20.3], [0.664, 5.51, 20.717], [9.325, 5.24, 17.038], [2.605, 1.716, 19.688], [1.541, 5.521, 24.428], [8.644, 4.158, 19.684], [9.231, 5.52, 24.479], [5.422, 5.516, 22.951], [4.702, 5.548, 18.91], [6.793, 2.02, 24.423], [1.565, 5.857, 15.635], [10.709, 8.878, 20.843], [10.007, 5.472, 18.993], [5.703, 9.039, 20.788], [9.562, 0.267, 22.67], [1.587, 0.266, 22.48], [6.836, 0.266, 22.469], [8.931, 3.734, 15.891], [10.673, 5.52, 22.955], [2.346, 3.376, 16.277], [8.071, 1.852, 20.318], [10.203, 0.414, 18.92], [1.604, 6.072, 13.222], [8.734, 0.271, 15.83], [5.725, 2.62, 13.749], [4.073, 9.964, 14.481], [3.319, 8.366, 16.219], [6.062, 2.171, 17.055], [7.034, 1.473, 11.437], [2.459, 8.5, 12.488], [0.668, 3.662, 18.67], [7.499, 6.971, 16.536], [4.131, 9.567, 18.474], [6.194, 0.553, 18.466], [5.615, 2.019, 20.867], [5.401, 3.806, 11.232]]}, "notes_on_the_results": {"known_limit": "Where our DFT code holds a lanthanide's 4f shell in the core, it uses pslibrary's PAW files with an added f projector. That projector was set by agreement with VASP, so a repeat in VASP isn't wholly independent. "}, "run_times": ["melt and quench of 2 cells with the learned potential PET-MAD, 64 runs (161 atoms): 2,192 to 5,043 s each on 4 vCPUs (AMD EPYC, Intel Xeon).", "r²SCAN relaxation in our DFT code, 128 runs (161 atoms): 113 to 1,314 s each on 16 vCPUs (AMD EPYC, Intel Xeon).", "HSE06 single point in our DFT code, 4 runs (161 atoms): 537 to 1,134 s each on 16 vCPUs (AMD EPYC, Intel Xeon)."]}